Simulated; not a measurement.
{"formula": "Y2NiTe", "space_group": "R3m", "property": "Bader charges", "method": {"name": "r²SCAN+rVV10, with Bader's analysis of the density", "program": "our DFT code", "known_error": "In our tests on over 100 crystals, our DFT code's and VASP's mean charges of an element differed by 0.01 e in the median, and by about 0.3 e at most, in perchlorates, where our DFT code's match a calculation with all the electrons."}, "notes": ["A Bader charge is not an oxidation state: in a salt it's usually smaller, and in an alloy it also counts how the atoms share the space.", "Our own script averages the atoms' charges, and gives any maximum of the density on a bond between two like atoms of a non-metal or metalloid to those atoms.", "Electrons between the atoms, as in an electride, count as an atom's unless the density has a maximum there.", "The values leave out spin–orbit coupling."], "values": {"mean_charges_e": {"Y": 1.62, "Ni": -1.88, "Te": -1.36}, "mean_basin_volumes_Å3": {"Y": 17.1, "Ni": 28.7, "Te": 39.3}}, "structure": {"cell": {"a": 4.089, "c": 21.166}, "sites": [["Y", "3a", 0, 0, 0], ["Y", "3a", 0, 0, 0.1977], ["Ni", "3a", 0, 0, 0.5966], ["Te", "3a", 0, 0, 0.4327]], "relaxed_in": "r²SCAN+rVV10", "starting_structure": "a calculated one from the Alexandria database"}, "ground_state": {"method": "r²SCAN+rVV10", "program": "our DFT code", "energy_above_hull_meV_per_atom": 110, "magnetic_order": "none"}, "run_times": {"this_property": ["Our DFT code, r²SCAN+rVV10 single point with Bader charges (4 atoms, 2,048 k-points): 69 s on 4 vCPUs (Intel Xeon)."]}}